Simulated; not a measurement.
{"formula": "Ti5Rh", "space_group": "Cmmm", "property": "electric field gradients and quadrupole couplings", "method": {"name": "r²SCAN", "program": "dft", "known_error": "In our tests on 74 crystals, none a known magnet or with a U, 83 quadrupole couplings lay typically 10% from the measured ones, but small ones can be far off, and in four salts with nearly degenerate d orbitals Fe's Mössbauer splittings were mostly 1.6 to 3 times too large."}, "notes": ["The gradients are for atoms at rest. Vzz is the tensor's principal value of largest size. A coupling is the size of eQVzz/h, for the isotope's tabulated quadrupole moment Q (Stone, IAEA, INDC(NDS)-0833, 2021). A site's number counts its element's sites in the structure's order.", "The gradients are those of the magnetic state, whose order, uneven filling of the orbitals or slight distortion can give a site a gradient or an asymmetry that the structure's symmetry forbids. Where it makes a site's atoms differ, the largest is given. An NQR line leaves out the hyperfine field of that order, which would split it.", "The remaining notes are on the crystal's structure and ground state.", "r²SCAN can give a metal moments that are too large, or that the real one lacks, and can choose the wrong order."], "caution": "Some of these results are doubtful; see the notes after them.", "structure": {"cell": {"a": 3.137, "b": 13.833, "c": 4.49}, "sites": [["Ti", "2a", 0, 0, 0], ["Ti", "4i", 0, 0.3326, 0], ["Ti", "4j", 0, 0.1602, 0.5], ["Rh", "2c", 0.5, 0, 0.5]], "relaxed_in": "r²SCAN", "starting_structure": "a calculated one from the Alexandria database"}, "values": {"sites": {"Ti1": {"Vzz_1e21_V_per_m2": 1.75, "asymmetry": 0.66, "Vzz_axis": "at 65° to its shortest bond (to Rh)", "isotope": "49Ti", "quadrupole_coupling_size_MHz": 10.5, "highest_NQR_line_MHz": 2.14}, "Ti2": {"Vzz_1e21_V_per_m2": -1.87, "asymmetry": 0.33, "Vzz_axis": "along a", "isotope": "49Ti", "quadrupole_coupling_size_MHz": 11.2, "highest_NQR_line_MHz": 2.37}, "Ti3": {"Vzz_1e21_V_per_m2": -2.39, "asymmetry": 0.61, "Vzz_axis": "at 45° to its shortest bond (to Rh)", "isotope": "49Ti", "quadrupole_coupling_size_MHz": 14.2, "highest_NQR_line_MHz": 2.93}, "Rh": {"Vzz_1e21_V_per_m2": 7.75, "asymmetry": 0.17}}}, "ground_state": {"method": "r²SCAN", "program": "dft", "energy_above_hull_meV_per_atom": 62, "magnetic_order": "antiferromagnetic"}, "notes_on_the_results": {"notes": ["At Rh, a coarser mesh of k-points may change the gradient by up to a quarter, or by 0.04 × 10²¹ V/m² where it is small.", "The remaining notes are on the crystal's structure and ground state.", "Another structure of this formula, one from Alexandria in space group P4/mmm, lies 12 meV per atom below the crystal.", "In its magnetic order, a distortion strains the crystal by up to 1.0% and shifts atoms by up to 0.02 Å, which is averaged out in the structure that is given."]}, "run_times": {"this_property": ["r²SCAN single point with electric field gradients, 2 runs (12 atoms, spin-polarised): 41 s (448 k-points) and 78 s (972 k-points) on 16 vCPUs (Intel Xeon)."]}}